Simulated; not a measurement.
{"formula": "Ba8Pd5Pt", "space_group": "I-4", "property": "relaxed structure and formation energy", "method": {"name": "r²SCAN", "program": "our DFT code", "known_error": "On alloys and other crystals with few anions or none in our tests, it missed measured formation enthalpies by 0.05 eV per atom and volumes by 1.5% on average. Its competing phases and elements may have used any of our builds. Put on one zero, their energies agreed within 0.13 meV per atom in nine of ten, but about one magnetic run in fifty ended in another state."}, "notes": ["A learned potential took the relaxation's first steps, and DFT finished it. No distortion of lower symmetry was looked for, except any that an order of spins or orbitals brings, so the crystal may be unstable against one.", "The values with spin–orbit coupling rest on a further run, with no atom moved. All the others leave it out. In our tests on six compounds, our DFT code and VASP differed by 0.01 eV per atom on average in the coupling's effect on the formation energy.", "The hull is built from a list of measured and predicted phases of these elements, in the same method. Most of those were relaxed by a learned potential and then loosely by DFT, which in a few left the potential's cell as it was.", "In our tests the cohesive energies of 22 transition metals missed by 0.4 eV per atom on average, and a compound carries its elements' errors in proportion.", "The states at the Fermi level are averaged over about 0.1 eV.", "A label such as Ba1 counts that element's sites, in the structure's order.", "The formation energy is relative to bcc Ba, fcc Pd (ferromagnetic in r²SCAN, unlike the real metal; the moments lower that metal by about 10 meV per Pd atom) and fcc Pt.", "Our list of phases has no other structure of this formula, so none was compared."], "values": {"formation_energy_eV_per_atom": -0.561, "energy_above_hull_meV_per_atom": 27, "cohesive_energy_eV_per_atom": 3.6, "band_gap_eV": 0.0, "states_at_fermi_level_per_eV_per_atom": 0.42, "unenhanced_sommerfeld_coefficient_mJ_per_K2_per_mol_of_atoms": 0.99, "density_g_per_cm3": 6.47, "volume_Å3_per_atom": 33.48, "magnetic_order": "none", "formation_energy_with_spin_orbit_eV_per_atom": -0.547, "band_gap_with_spin_orbit_eV": 0.0, "states_at_fermi_level_with_spin_orbit_per_eV_per_atom": 0.43, "dimensions_of_bonding": 3, "is_polar": false, "nearest_neighbours_Å": {"Ba–Pt": 3.15, "Ba–Pd": 3.17}, "neighbours": {"Ba1": "5 Pd (3 at 3.17 to 3.18 and 2 at 3.61 to 3.64 Å), 1 Pt at 3.60 Å and 3 Ba (2 at 3.85 and 1 at 3.89 Å)", "Ba2": "1 Pt at 3.15 Å, 5 Pd (2 at 3.18, 2 at 3.63 and 1 at 3.64 Å) and 3 Ba (1 at 3.85, 1 at 3.89 and 1 at 3.92 Å)", "Pd1": "8 Ba (4 at 3.18 and 4 at 3.63 Å)", "Pd2": "8 Ba (4 at 3.17 to 3.18 and 4 at 3.61 to 3.64 Å)", "Pt": "8 Ba (4 at 3.15 and 4 at 3.60 Å)"}, "lowest_mixture_of_other_formulas": [{"formula": "BaPd", "space_group": "P6_3/mmc", "share_of_atoms": 0.571, "formation_energy_eV_per_atom": -0.589, "structure_is_from": "the Materials Project"}, {"formula": "Ba2Pd", "space_group": "R3m", "share_of_atoms": 0.214, "formation_energy_eV_per_atom": -0.452, "structure_is_from": "OQMD"}, {"formula": "Ba2Pt", "space_group": "R-3m", "share_of_atoms": 0.214, "formation_energy_eV_per_atom": -0.723, "structure_is_from": "Alexandria"}], "energy_above_that_mixture_meV_per_atom": 27}, "structure": {"cell": {"a": 9.789, "c": 9.783}, "sites": [["Ba", "8g", 0.0613, 0.3132, 0.9392], ["Ba", "8g", 0.0615, 0.1904, 0.313], ["Pd", "2a", 0, 0, 0], ["Pd", "8g", 0.124, 0.2505, 0.6262], ["Pt", "2c", 0, 0.5, 0.25]], "relaxed_in": "r²SCAN", "before_relaxation": {"source": "a calculated one from the Alexandria database", "space_group": "I-4", "cell": {"a": 9.897, "c": 9.896}, "sites": [["Ba", "8g", 0.0613, 0.3135, 0.9398], ["Ba", "8g", 0.0621, 0.1901, 0.3128], ["Pd", "2a", 0, 0, 0], ["Pd", "8g", 0.1243, 0.2502, 0.6268], ["Pt", "2c", 0, 0.5, 0.25]]}}, "notes_on_the_results": {"notes": ["No lower state came from starting with parallel spins."]}, "run_times": {"relaxation_and_ground_state": ["The learned potential PET-MAD, first guess at the structure, which DFT may not use (14 atoms): 16 s on 4 vCPUs (AMD EPYC).", "Our DFT code, r²SCAN single point, 2 runs (14 atoms): 14 s (72 k-points, light settings) and 47 s (3×3×3 k-mesh, spin-polarised) on 4 vCPUs (Intel Xeon).", "Our DFT code, r²SCAN single point, 3 runs (14 atoms): from 12 s (72 k-points, spin-polarised, light settings) to 13 s (192 k-points) on 16 vCPUs (AMD EPYC), summing to 38 s.", "Our DFT code, r²SCAN relaxation (14 atoms, 96 k-points, 4 steps): 15 s on 16 vCPUs (AMD EPYC).", "Our DFT code, r²SCAN single point with band energies (14 atoms, 96 k-points, bands at 89 k-points): 21 s on 16 vCPUs (AMD EPYC).", "Our DFT code, r²SCAN single point with density of states (14 atoms, 45 k-points, 360-point k-mesh for the density of states): 16 s on 16 vCPUs (AMD EPYC).", "Our DFT code, r²SCAN+SOC single point with density of states (14 atoms, 45 k-points, 360-point k-mesh for the density of states): 44 s on 16 vCPUs (AMD EPYC).", "Together these used 41 vCPU-minutes."]}}